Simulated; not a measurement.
{"formula": "KBaPS4", "space_group": "Pnma", "property": "infrared spectrum", "method": {"name": "r²SCAN+rVV10, from the harmonic vibrations at Γ and the Born charges, with the response to a field in r²SCAN", "program": "dft", "known_error": "In our tests of r²SCAN on 200 measured infrared and Raman lines of 41 crystals, half of the frequencies were within 1.6% and nine in ten within 7%, soft ones worst, but no intensity was compared with a measurement."}, "notes": ["By symmetry, the optical modes are 13Ag + 8B1g + 13B2g + 8B3g, seen in Raman spectra alone; 12B1u + 7B2u + 12B3u, seen in infrared spectra alone; and 8Au, seen in neither.", "Only a few kinds of bond are examined in naming a mode's motion, so it may also stretch others.", "The lines are at their harmonic, transverse frequencies. Stability away from Γ wasn't calculated. Intensities are areas, averaged over directions and for a mole of the formula as it's written. A relative one has the largest as 100, and is null where symmetry forbids the line. Brackets give the direction of the field that is absorbed. Only the main shares of the kinetic energy are given.", "The remaining notes are on the crystal's structure and ground state.", "The gap in r²SCAN+rVV10 is typically 20 to 30% too narrow, by our tests."], "structure": {"cell": {"a": 11.662, "b": 6.667, "c": 9.852}, "sites": [["K", "4c", 0.1107, 0.25, 0.1674], ["Ba", "4c", 0.1449, 0.25, 0.6133], ["P", "4c", 0.3188, 0.25, 0.8973], ["S", "4c", 0.4155, 0.25, 0.0719], ["S", "4c", 0.4157, 0.25, 0.7238], ["S", "8d", 0.2168, 0.002, 0.8927]], "relaxed_in": "r²SCAN+rVV10", "starting_structure": "a measured one from the Crystallography Open Database"}, "values": {"infrared_active_lines": 31, "strongest_line_cm-1": 557, "its_intensity_km_per_mol": 461, "total_intensity_km_per_mol": 1721, "highest_polar_longitudinal_frequency_cm-1": 590, "lines": [{"frequency_cm-1": 36, "symmetry": "B3g", "relative_intensity": null, "raman_active": true, "kinetic_energy": "Ba 49%, S 32%"}, {"frequency_cm-1": 37, "symmetry": "Ag", "relative_intensity": null, "raman_active": true, "kinetic_energy": "S 36%, Ba 32%, K 25%"}, {"frequency_cm-1": 44, "symmetry": "B1g", "relative_intensity": null, "raman_active": true, "kinetic_energy": "S 62%, Ba 21%, K 17%", "motion": "turns PS₄ groups"}, {"frequency_cm-1": 46, "symmetry": "Au", "relative_intensity": null, "raman_active": false, "kinetic_energy": "S 71%, K 23%", "motion": "turns PS₄ groups"}, {"frequency_cm-1": 49, "symmetry": "B2u (∥ b)", "relative_intensity": 0, "raman_active": false, "kinetic_energy": "S 98%", "motion": "turns PS₄ groups"}, {"frequency_cm-1": 49, "symmetry": "B3g", "relative_intensity": null, "raman_active": true, "kinetic_energy": "S 94%", "motion": "turns PS₄ groups"}, {"frequency_cm-1": 52, "symmetry": "B2g", "relative_intensity": null, "raman_active": true, "kinetic_energy": "K 76%, S 17%"}, {"frequency_cm-1": 57, "symmetry": "Au", "relative_intensity": null, "raman_active": false, "kinetic_energy": "Ba 48%, S 40%"}, {"frequency_cm-1": 57, "symmetry": "B3u (∥ a)", "relative_intensity": 5, "raman_active": false, "kinetic_energy": "K 84%"}, {"frequency_cm-1": 58, "symmetry": "B1u (∥ c)", "relative_intensity": 0, "raman_active": false, "kinetic_energy": "K 79%"}, {"frequency_cm-1": 65, "symmetry": "Ag", "relative_intensity": null, "raman_active": true, "kinetic_energy": "K 57%, Ba 28%"}, {"frequency_cm-1": 68, "symmetry": "Ag", "relative_intensity": null, "raman_active": true, "kinetic_energy": "S 38%, K 30%, Ba 20%"}, {"frequency_cm-1": 70, "symmetry": "B1g", "relative_intensity": null, "raman_active": true, "kinetic_energy": "Ba 56%, S 34%"}, {"frequency_cm-1": 73, "symmetry": "B1u (∥ c)", "relative_intensity": 0, "raman_active": false, "kinetic_energy": "Ba 43%, S 31%, K 16%"}, {"frequency_cm-1": 78, "symmetry": "B2u (∥ b)", "relative_intensity": 11, "raman_active": false, "kinetic_energy": "Ba 50%, S 36%"}, {"frequency_cm-1": 80, "symmetry": "B3g", "relative_intensity": null, "raman_active": true, "kinetic_energy": "Ba 40%, S 30%, K 26%"}, {"frequency_cm-1": 81, "symmetry": "Ag", "relative_intensity": null, "raman_active": true, "kinetic_energy": "Ba 59%, K 24%"}, {"frequency_cm-1": 81, "symmetry": "B3u (∥ a)", "relative_intensity": 0, "raman_active": false, "kinetic_energy": "Ba 41%, K 39%, S 19%"}, {"frequency_cm-1": 83, "symmetry": "B2g", "relative_intensity": null, "raman_active": true, "kinetic_energy": "K 41%, Ba 36%, S 17%"}, {"frequency_cm-1": 84, "symmetry": "Au", "relative_intensity": null, "raman_active": false, "kinetic_energy": "S 48%, Ba 37%"}, {"frequency_cm-1": 86, "symmetry": "B1g", "relative_intensity": null, "raman_active": true, "kinetic_energy": "S 56%, K 20%"}, {"frequency_cm-1": 88, "symmetry": "B2g", "relative_intensity": null, "raman_active": true, "kinetic_energy": "Ba 73%, S 19%"}, {"frequency_cm-1": 94, "symmetry": "B2u (∥ b)", "relative_intensity": 13, "raman_active": false, "kinetic_energy": "K 67%, S 29%"}, {"frequency_cm-1": 100, "symmetry": "B3u (∥ a)", "relative_intensity": 2, "raman_active": false, "kinetic_energy": "S 45%, Ba 37%", "motion": "shifts PS₄ groups"}, {"frequency_cm-1": 100, "symmetry": "B1u (∥ c)", "relative_intensity": 0, "raman_active": false, "kinetic_energy": "K 64%, Ba 23%"}, {"frequency_cm-1": 102, "symmetry": "Au", "relative_intensity": null, "raman_active": false, "kinetic_energy": "K 58%, S 31%"}, {"frequency_cm-1": 104, "symmetry": "B3g", "relative_intensity": null, "raman_active": true, "kinetic_energy": "K 56%, S 34%"}, {"frequency_cm-1": 108, "symmetry": "B2g", "relative_intensity": null, "raman_active": true, "kinetic_energy": "Ba 43%, S 34%"}, {"frequency_cm-1": 108, "symmetry": "B1g", "relative_intensity": null, "raman_active": true, "kinetic_energy": "K 58%, S 29%"}, {"frequency_cm-1": 109, "symmetry": "Ag", "relative_intensity": null, "raman_active": true, "kinetic_energy": "K 63%, S 22%"}, {"frequency_cm-1": 112, "symmetry": "B3u (∥ a)", "relative_intensity": 12, "raman_active": false, "kinetic_energy": "K 59%, S 19%, Ba 19%"}, {"frequency_cm-1": 113, "symmetry": "B1u (∥ c)", "relative_intensity": 20, "raman_active": false, "kinetic_energy": "S 38%, Ba 31%, K 23%"}, {"frequency_cm-1": 114, "symmetry": "B2g", "relative_intensity": null, "raman_active": true, "kinetic_energy": "K 59%, S 27%"}, {"frequency_cm-1": 127, "symmetry": "B2u (∥ b)", "relative_intensity": 9, "raman_active": false, "kinetic_energy": "S 81%", "motion": "turns PS₄ groups"}, {"frequency_cm-1": 127, "symmetry": "B2g", "relative_intensity": null, "raman_active": true, "kinetic_energy": "S 73%"}, {"frequency_cm-1": 131, "symmetry": "Au", "relative_intensity": null, "raman_active": false, "kinetic_energy": "S 90%", "motion": "turns PS₄ groups"}, {"frequency_cm-1": 131, "symmetry": "B3u (∥ a)", "relative_intensity": 9, "raman_active": false, "kinetic_energy": "S 69%, Ba 27%"}, {"frequency_cm-1": 133, "symmetry": "Ag", "relative_intensity": null, "raman_active": true, "kinetic_energy": "S 53%, Ba 32%", "motion": "shifts PS₄ groups"}, {"frequency_cm-1": 134, "symmetry": "B3g", "relative_intensity": null, "raman_active": true, "kinetic_energy": "S 91%", "motion": "turns PS₄ groups"}, {"frequency_cm-1": 139, "symmetry": "B1g", "relative_intensity": null, "raman_active": true, "kinetic_energy": "S 97%", "motion": "turns PS₄ groups"}, {"frequency_cm-1": 145, "symmetry": "B1u (∥ c)", "relative_intensity": 5, "raman_active": false, "kinetic_energy": "S 58%, Ba 29%"}, {"frequency_cm-1": 149, "symmetry": "B1u (∥ c)", "relative_intensity": 9, "raman_active": false, "kinetic_energy": "S 67%, Ba 23%"}, {"frequency_cm-1": 151, "symmetry": "B3u (∥ a)", "relative_intensity": 6, "raman_active": false, "kinetic_energy": "S 59%, Ba 24%, P 17%"}, {"frequency_cm-1": 155, "symmetry": "B2g", "relative_intensity": null, "raman_active": true, "kinetic_energy": "S 69%, Ba 17%"}, {"frequency_cm-1": 156, "symmetry": "Ag", "relative_intensity": null, "raman_active": true, "kinetic_energy": "S 88%", "motion": "turns PS₄ groups"}, {"frequency_cm-1": 204, "symmetry": "Au", "relative_intensity": null, "raman_active": false, "kinetic_energy": "S 99%", "motion": "bends PS₄ groups"}, {"frequency_cm-1": 206, "symmetry": "B1g", "relative_intensity": null, "raman_active": true, "kinetic_energy": "S 99%", "motion": "bends PS₄ groups"}, {"frequency_cm-1": 209, "symmetry": "B2u (∥ b)", "relative_intensity": 3, "raman_active": false, "kinetic_energy": "S 97%", "motion": "bends PS₄ groups"}, {"frequency_cm-1": 212, "symmetry": "B3g", "relative_intensity": null, "raman_active": true, "kinetic_energy": "S 97%", "motion": "bends PS₄ groups"}, {"frequency_cm-1": 221, "symmetry": "B2g", "relative_intensity": null, "raman_active": true, "kinetic_energy": "S 95%", "motion": "bends PS₄ groups"}, {"frequency_cm-1": 222, "symmetry": "Ag", "relative_intensity": null, "raman_active": true, "kinetic_energy": "S 92%", "motion": "bends PS₄ groups"}, {"frequency_cm-1": 222, "symmetry": "B3u (∥ a)", "relative_intensity": 3, "raman_active": false, "kinetic_energy": "S 98%", "motion": "bends PS₄ groups"}, {"frequency_cm-1": 227, "symmetry": "B1u (∥ c)", "relative_intensity": 0, "raman_active": false, "kinetic_energy": "S 97%", "motion": "bends PS₄ groups"}, {"frequency_cm-1": 256, "symmetry": "B1g", "relative_intensity": null, "raman_active": true, "kinetic_energy": "S 84%, P 16%", "motion": "bends PS₄ groups"}, {"frequency_cm-1": 257, "symmetry": "Au", "relative_intensity": null, "raman_active": false, "kinetic_energy": "S 84%, P 16%", "motion": "bends PS₄ groups"}, {"frequency_cm-1": 257, "symmetry": "B3g", "relative_intensity": null, "raman_active": true, "kinetic_energy": "S 84%, P 15%", "motion": "bends PS₄ groups"}, {"frequency_cm-1": 258, "symmetry": "B2u (∥ b)", "relative_intensity": 6, "raman_active": false, "kinetic_energy": "S 84%, P 16%", "motion": "bends PS₄ groups"}, {"frequency_cm-1": 261, "symmetry": "Ag", "relative_intensity": null, "raman_active": true, "kinetic_energy": "S 85%", "motion": "bends PS₄ groups"}, {"frequency_cm-1": 262, "symmetry": "B1u (∥ c)", "relative_intensity": 1, "raman_active": false, "kinetic_energy": "S 86%", "motion": "bends PS₄ groups"}, {"frequency_cm-1": 264, "symmetry": "B2g", "relative_intensity": null, "raman_active": true, "kinetic_energy": "S 85%", "motion": "bends PS₄ groups"}, {"frequency_cm-1": 266, "symmetry": "B3u (∥ a)", "relative_intensity": 3, "raman_active": false, "kinetic_energy": "S 86%", "motion": "bends PS₄ groups"}, {"frequency_cm-1": 287, "symmetry": "Ag", "relative_intensity": null, "raman_active": true, "kinetic_energy": "S 90%", "motion": "bends PS₄ groups"}, {"frequency_cm-1": 288, "symmetry": "B1u (∥ c)", "relative_intensity": 6, "raman_active": false, "kinetic_energy": "S 88%", "motion": "bends PS₄ groups"}, {"frequency_cm-1": 295, "symmetry": "B3u (∥ a)", "relative_intensity": 4, "raman_active": false, "kinetic_energy": "S 89%", "motion": "bends PS₄ groups"}, {"frequency_cm-1": 298, "symmetry": "B2g", "relative_intensity": null, "raman_active": true, "kinetic_energy": "S 92%", "motion": "bends PS₄ groups"}, {"frequency_cm-1": 422, "symmetry": "B2g", "relative_intensity": null, "raman_active": true, "kinetic_energy": "S 99%", "motion": "stretches P–S symmetrically"}, {"frequency_cm-1": 423, "symmetry": "B3u (∥ a)", "relative_intensity": 1, "raman_active": false, "kinetic_energy": "S 99%", "motion": "stretches P–S symmetrically"}, {"frequency_cm-1": 424, "symmetry": "Ag", "relative_intensity": null, "raman_active": true, "kinetic_energy": "S 99%", "motion": "stretches P–S symmetrically"}, {"frequency_cm-1": 425, "symmetry": "B1u (∥ c)", "relative_intensity": 0, "raman_active": false, "kinetic_energy": "S 99%", "motion": "stretches P–S symmetrically"}, {"frequency_cm-1": 547, "symmetry": "Ag", "relative_intensity": null, "raman_active": true, "kinetic_energy": "P 63%, S 37%", "motion": "stretches P–S antisymmetrically"}, {"frequency_cm-1": 551, "symmetry": "B2g", "relative_intensity": null, "raman_active": true, "kinetic_energy": "P 65%, S 35%", "motion": "stretches P–S antisymmetrically"}, {"frequency_cm-1": 554, "symmetry": "B1g", "relative_intensity": null, "raman_active": true, "kinetic_energy": "P 62%, S 38%", "motion": "stretches P–S antisymmetrically"}, {"frequency_cm-1": 555, "symmetry": "B1u (∥ c)", "relative_intensity": 34, "raman_active": false, "kinetic_energy": "P 65%, S 35%", "motion": "stretches P–S antisymmetrically"}, {"frequency_cm-1": 555, "symmetry": "Au", "relative_intensity": null, "raman_active": false, "kinetic_energy": "P 63%, S 37%", "motion": "stretches P–S antisymmetrically"}, {"frequency_cm-1": 556, "symmetry": "B3u (∥ a)", "relative_intensity": 2, "raman_active": false, "kinetic_energy": "P 64%, S 36%", "motion": "stretches P–S antisymmetrically"}, {"frequency_cm-1": 557, "symmetry": "B2u (∥ b)", "relative_intensity": 100, "raman_active": false, "kinetic_energy": "P 63%, S 37%", "motion": "stretches P–S antisymmetrically"}, {"frequency_cm-1": 559, "symmetry": "Ag", "relative_intensity": null, "raman_active": true, "kinetic_energy": "P 66%, S 34%", "motion": "stretches P–S antisymmetrically"}, {"frequency_cm-1": 560, "symmetry": "B3g", "relative_intensity": null, "raman_active": true, "kinetic_energy": "P 63%, S 37%", "motion": "stretches P–S antisymmetrically"}, {"frequency_cm-1": 562, "symmetry": "B1u (∥ c)", "relative_intensity": 40, "raman_active": false, "kinetic_energy": "P 63%, S 36%", "motion": "stretches P–S antisymmetrically"}, {"frequency_cm-1": 570, "symmetry": "B3u (∥ a)", "relative_intensity": 65, "raman_active": false, "kinetic_energy": "P 63%, S 36%", "motion": "stretches P–S antisymmetrically"}, {"frequency_cm-1": 585, "symmetry": "B2g", "relative_intensity": null, "raman_active": true, "kinetic_energy": "P 62%, S 37%", "motion": "stretches P–S antisymmetrically"}]}, "ground_state": {"method": "r²SCAN+rVV10", "program": "dft", "energy_above_hull_meV_per_atom": 0, "magnetic_order": "none"}, "notes_on_the_results": {"notes": ["The Born charges, as means over directions and each element's atoms, are 1.27 for K, 2.49 for Ba, 2.34 for P and −1.52 for S. A line's dipole needn't follow from the mean Born charges, since their principal values run from −2.26 to −0.83 for S."]}, "run_times": {"this_property": ["r²SCAN+rVV10 finite-difference Γ-point phonons with their ground state (28 atoms, 24 k-points): 3.0 min on 16 vCPUs (AMD EPYC).", "r²SCAN DFPT permittivity and Born charges with their ground state (28 atoms, 24 k-points, further k-points of its own for the field's response): 76 s on 16 vCPUs (AMD EPYC).", "Together these used 69 vCPU-minutes."]}}